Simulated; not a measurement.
{"formula": "Li2AgOsCl8", "space_group": "P-1", "property": "electric field gradients and quadrupole couplings", "method": {"name": "r²SCAN+rVV10", "program": "dft", "known_error": "These runs use the DFT code's usual PAW data, as the ground state did."}, "notes": ["The gradients are for atoms at rest. Vzz is the tensor's principal value of largest size. A coupling is the size of eQVzz/h, for the isotope's tabulated quadrupole moment Q (Stone, IAEA, INDC(NDS)-0833, 2021). A site's number counts its element's sites in the structure's order.", "Spin–orbit coupling is left out, which can move the gradients at and beside Os. In our tests it moved some heavy elements' by next to nothing, and Bi's in Bi₂Se₃ by over half.", "We haven't compared a gradient at Os with measurement, so the known error doesn't cover it.", "The gradients are those of the magnetic state, whose order, uneven filling of the orbitals or slight distortion can give a site a gradient or an asymmetry that the structure's symmetry forbids. Where it makes a site's atoms differ, the largest is given. An NQR line leaves out the hyperfine field of that order, which would split it.", "The gradient at Os depends on how its open d shell is filled, which spin–orbit coupling, left out here, can change. In our tests on four salts of Fe with nearly degenerate d orbitals, the splittings were mostly 1.6 to 3 times too large.", "The remaining notes are on the crystal's structure and ground state.", "Without a U, the gap in r²SCAN+rVV10 of a compound with moments on an open d shell can be several times too narrow.", "The magnetic orders were compared without spin–orbit coupling, which is strong on Os, and can change which is lowest.", "r²SCAN+rVV10 can choose the wrong magnetic order, or give one to a crystal that really has none."], "caution": "Some of these results are doubtful; see the notes after them.", "structure": {"cell": {"a": 6.087, "b": 6.198, "c": 7.961, "alpha": 68.82, "beta": 87.77, "gamma": 74.4}, "sites": [["Li", "2i", 0.451, 0.3219, 0.1838], ["Ag", "1a", 0, 0, 0], ["Os", "1b", 0, 0, 0.5], ["Cl", "2i", 0.0664, 0.2743, 0.2232], ["Cl", "2i", 0.1118, 0.2068, 0.6542], ["Cl", "2i", 0.3695, 0.7651, 0.5241], ["Cl", "2i", 0.3934, 0.7419, 0.0721]], "relaxed_in": "r²SCAN+rVV10", "starting_structure": "a calculated one from the Alexandria database"}, "values": {"sites": {"Li": {"Vzz_1e21_V_per_m2": -0.065, "asymmetry": 0.95, "isotope": "7Li", "quadrupole_coupling_size_MHz": 0.063, "highest_NQR_line_MHz": 0.036}, "Ag": {"Vzz_1e21_V_per_m2": -5.87, "asymmetry": 0.52}, "Os": {"Vzz_1e21_V_per_m2": -13.4, "asymmetry": 0.3, "Vzz_axis": "towards a neighbouring Cl", "isotope": "189Os", "quadrupole_coupling_size_MHz": 278, "highest_NQR_line_MHz": 141}, "Cl1": {"Vzz_1e21_V_per_m2": 18.5, "asymmetry": 0.08, "isotope": "35Cl", "quadrupole_coupling_size_MHz": 36.5, "highest_NQR_line_MHz": 18.3}, "Cl2": {"Vzz_1e21_V_per_m2": 15.7, "asymmetry": 0.45, "isotope": "35Cl", "quadrupole_coupling_size_MHz": 31.0, "highest_NQR_line_MHz": 16.0}, "Cl3": {"Vzz_1e21_V_per_m2": 17.3, "asymmetry": 0.16, "isotope": "35Cl", "quadrupole_coupling_size_MHz": 34.2, "highest_NQR_line_MHz": 17.2}, "Cl4": {"Vzz_1e21_V_per_m2": 10.7, "asymmetry": 0.12, "isotope": "35Cl", "quadrupole_coupling_size_MHz": 21.2, "highest_NQR_line_MHz": 10.6}}}, "ground_state": {"method": "r²SCAN+rVV10", "program": "dft", "energy_above_hull_meV_per_atom": 42, "magnetic_order": "antiferromagnetic"}, "notes_on_the_results": {"notes": ["By Löwdin's projections in the DFT code, Os's d orbitals hold 6.25 electrons, and dxy + dx²−y² − (dxz + dyz)/2 − dz² is −0.14, with z along the axis of Vzz. These counts move charge from anions to cations, so they compare only between sites with like neighbours, and to about 0.03 electron. A positive imbalance makes Vzz more positive, but uneven p orbitals, which aren't counted, often outweigh it.", "Where the asymmetry is near 1, Vzz's sign and axis say little."]}, "run_times": {"this_property": ["r²SCAN+rVV10 single point with electric field gradients (24 atoms, 168 k-points, spin-polarised): 68 s on 16 vCPUs (Intel Xeon).", "r²SCAN+rVV10 single point (24 atoms, 168 k-points, spin-polarised): 1.8 min on 16 vCPUs (Intel Xeon).", "Together these used 47 vCPU-minutes."]}}